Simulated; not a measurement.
{"material": "amorphous SiO₂/largely crystalline HfO₂ with an oxide layer of 75% Lu and 25% Ca", "family": "dipole layers between amorphous silica and largely crystalline hafnia", "design": {"dopant": "Ca", "codopant": "Lu", "share": 75}, "added_cations_1e14_per_cm2": {"Ca": 1.81, "Lu": 5.44}, "method": "Learned potentials made this structure. NEP89 quenched the two films, and PET-MAD relaxed them, and then, with every mass set to 25 u, melted the middle of the stack at 5000 K, held it at 3200 K for 4.5 ps, cooled it to 1400 K in 9 ps and then to 100 K, and relaxed it. r²SCAN at 500 eV (PAW, Γ point, dipole correction) then relaxed it for up to 12 steps, towards 0.12 eV/Å. Atoms tagged 0 stayed where the potentials put them, and those tagged 2 moved as one body. The undoped stacks' and crystalline oxides' values were calculated beforehand in the DFT code, with the same PAW files. A threshold shift is the vacuum step of a blank, which is the same stack with a layer of HfO₂, less this stack's.", "check_against_measurements": "This method missed its check: for six elements, differences between mean shifts were 0.32 V off, where 0.25 was allowed and predicting no change gives 0.44. That supports a large change's direction, and not its size. The other quantities are unchecked. No measured shift was compared for Ca. No measured shift was compared for Lu.", "limits": "There is no silicon channel, gate metal or fixed charge, and the layer was put at the interface by hand. The potentials have no explicit long-range electrostatics. PET-MAD's energies favour large dipoles more than r²SCAN's do, so it probably exaggerates differences between layers. The slab's free faces can set its gap. The melt's height is fixed by an assumed volume for each oxide, which the added thickness mostly repeats.", "note": "This is one small glass. Its step scatters from glass to glass by 0.6 to 1.2 V, depending on the layer, so only the mean of many is a prediction. A state's shares are as the DFT code divides it among the atoms, and another division would give other shares.", "zero_of_the_shifts": "The blank only adds HfO₂ to HfO₂, which should shift nothing, yet its vacuum step lies 0.26 ± 0.05 V from that of the stack with no layer, for an unknown cause. So the zero of these shifts is unsure by about that much, and those from the blank were mostly more negative than the measured ones.", "threshold_shift_of_all_cells_V": {"mean": -0.442, "standard_error": 0.078, "cells": 128, "mean_from_the_stack_with_no_layer": -0.178}, "r2SCAN": {"vacuum_step_hafnia_less_silica_eV": -1.413, "slab_gap_eV": 4.164, "highest_filled_state_shares": {"O": 0.92, "Si": 0.02, "Hf": 0.01, "Lu": 0.05, "Ca": 0.0}, "lowest_empty_state_shares": {"O": 0.4, "Si": 0.0, "Hf": 0.6, "Lu": 0.0, "Ca": 0.0}, "threshold_shift_V": -0.214, "largest_force_left_eV_per_angstrom": 0.103, "dopants": {"Ca": {"effective_coordination_number": 4.47, "oxygen_bond_angstrom": 2.394, "share_of_its_oxygens_on_Si": 0.62, "share_of_its_oxygens_on_Hf": 0.38}, "Lu": {"effective_coordination_number": 5.69, "oxygen_bond_angstrom": 2.224, "share_of_its_oxygens_on_Si": 0.48, "share_of_its_oxygens_on_Hf": 0.67}}, "Si_O_Si_bridges": 40, "oxygens_on_one_Si": 16, "O_O_bonds": 0}, "structure_from_the_learned_potentials": {"cell_angstrom": [10.5, 10.5, 29.0], "elements": "O O O Si O Si Si Si O O O O O O Si O Si Si O O O O O O Si O Si O O Si Si Si O Si O O O Si Si O O O O O O O O Si O O O Si O Si O O O O O O Si O Si O Si O Si O Si O Si O O O O O O O Hf O O O O O O Hf Hf Hf O Hf O Hf O O Hf O O O O O O O O O O Hf O O Hf O O O O Hf O Hf Hf O O O O Hf O Hf O O Hf O O O Hf Hf O O Hf Hf Hf Hf O Hf Hf O O Hf O O O O Lu Lu O Lu O O Lu Ca O Lu O Ca O O Lu", "tags": "1010001111111110011110001100010101011111001110111010111000000010011100001121121121221222111112221212112112221122111122222121122111112122222122211111111111111111111", "positions_angstrom": [[5.872, 7.261, 11.763], [4.009, 0.845, 5.858], [4.404, 10.346, 13.395], [4.506, 9.771, 5.973], [3.148, 3.468, 6.325], [2.521, 4.906, 6.922], [3.456, 4.902, 9.883], [8.725, 3.012, 9.342], [3.06, 2.083, 12.76], [10.296, 6.215, 11.02], [9.829, 1.356, 13.282], [7.327, 3.155, 15.344], [2.525, 5.953, 10.676], [6.425, 0.68, 16.02], [3.813, 1.281, 13.953], [4.399, 2.02, 8.218], [7.486, 9.611, 6.164], [4.621, 1.082, 9.595], [2.991, 0.969, 15.308], [2.956, 3.464, 10.415], [6.967, 5.917, 14.051], [7.993, 0.663, 6.023], [10.472, 0.589, 6.407], [8.596, 8.468, 5.75], [6.916, 7.235, 13.133], [7.649, 6.239, 10.248], [9.773, 7.464, 6.306], [3.448, 8.718, 5.262], [9.188, 4.302, 8.435], [2.625, 2.062, 11.205], [3.411, 1.947, 6.92], [8.889, 7.023, 10.963], [0.634, 7.739, 5.416], [10.291, 2.5, 12.122], [2.069, 1.305, 7.578], [1.051, 1.847, 11.357], [1.592, 7.531, 12.511], [6.959, 2.114, 16.541], [1.299, 6.913, 11.076], [7.208, 3.183, 9.854], [2.666, 6.396, 6.214], [0.243, 10.16, 8.803], [9.179, 8.433, 10.193], [5.19, 2.054, 10.734], [10.342, 3.764, 13.117], [9.349, 5.873, 6.233], [5.557, 10.197, 9.635], [9.853, 0.284, 14.544], [1.272, 8.061, 9.924], [8.902, 1.745, 8.301], [3.151, 0.811, 10.274], [9.834, 4.478, 6.946], [5.011, 5.283, 10.214], [6.564, 2.705, 11.296], [9.454, 2.85, 10.771], [1.863, 9.152, 7.102], [10.144, 7.732, 7.882], [6.03, 9.548, 5.391], [9.42, 3.087, 6.141], [0.948, 4.583, 7.095], [9.185, 1.55, 6.701], [3.348, 5.159, 8.279], [6.038, 6.518, 10.274], [7.209, 9.273, 7.727], [2.166, 7.961, 5.987], [7.288, 1.539, 12.13], [10.454, 8.628, 9.19], [6.238, 3.93, 12.3], [1.078, 0.036, 7.463], [4.611, 9.432, 7.57], [5.838, 8.989, 8.525], [5.655, 7.423, 8.913], [4.296, 5.864, 13.896], [0.587, 7.984, 19.99], [1.749, 4.362, 23.686], [5.878, 0.889, 19.989], [8.215, 1.996, 17.606], [4.188, 0.853, 23.736], [5.667, 4.331, 14.169], [6.483, 8.563, 13.934], [1.784, 2.615, 21.729], [9.873, 4.59, 16.36], [1.748, 0.862, 23.682], [7.001, 7.856, 23.687], [8.475, 0.962, 19.853], [5.626, 4.356, 22.213], [0.377, 4.358, 22.211], [8.294, 6.105, 23.311], [5.862, 4.179, 20.036], [7.197, 2.53, 19.569], [10.094, 1.229, 15.888], [10.012, 7.916, 17.96], [3.157, 4.457, 19.745], [4.191, 4.355, 23.737], [5.625, 0.854, 22.214], [9.438, 0.858, 23.738], [3.094, 0.86, 19.772], [1.786, 9.606, 21.728], [6.036, 9.62, 18.063], [9.441, 4.357, 23.736], [5.125, 2.232, 14.215], [8.668, 9.475, 18.278], [9.757, 2.609, 21.921], [5.263, 7.77, 16.238], [6.313, 7.864, 20.056], [8.292, 9.604, 23.312], [9.762, 9.61, 21.923], [4.509, 2.604, 21.923], [7.206, 9.781, 19.651], [0.669, 4.49, 20.06], [7.036, 6.107, 21.727], [9.76, 6.107, 21.917], [0.785, 6.261, 18.01], [3.903, 6.47, 15.768], [3.189, 7.887, 19.888], [10.015, 4.64, 18.28], [8.291, 2.606, 23.313], [4.51, 9.604, 21.92], [7.037, 9.601, 21.73], [7.0, 4.359, 23.683], [1.75, 7.855, 23.68], [4.536, 4.363, 18.169], [1.786, 6.103, 21.724], [9.889, 0.874, 18.281], [8.799, 6.524, 18.733], [4.511, 6.104, 21.92], [0.374, 0.86, 22.213], [8.372, 4.147, 19.418], [4.73, 4.569, 16.107], [3.322, 2.682, 17.992], [2.026, 9.614, 19.577], [2.015, 2.657, 19.566], [9.442, 7.855, 23.733], [0.593, 0.761, 19.99], [0.377, 7.856, 22.208], [5.629, 7.854, 22.213], [3.041, 6.104, 23.309], [3.04, 2.606, 23.312], [4.19, 7.854, 23.737], [7.174, 5.89, 19.661], [3.042, 9.603, 23.311], [7.034, 2.605, 21.73], [6.997, 0.855, 23.683], [2.072, 6.198, 19.597], [0.392, 2.678, 18.261], [5.919, 5.968, 18.211], [2.437, 7.764, 15.249], [0.718, 9.735, 17.808], [4.774, 7.889, 18.398], [4.478, 0.845, 18.123], [8.368, 10.161, 14.607], [9.507, 3.193, 14.964], [9.229, 7.881, 16.162], [3.296, 9.56, 17.847], [2.061, 9.749, 15.984], [3.76, 8.09, 12.979], [5.942, 2.672, 17.771], [7.227, 8.934, 16.102], [3.387, 6.14, 17.804], [0.12, 7.461, 14.248], [0.5, 9.669, 14.48], [8.456, 7.38, 12.505], [6.512, 0.415, 13.661]]}, "structure_after_r2SCAN": {"cell_angstrom": [10.5, 10.5, 29.0], "elements": "O O O Si O Si Si Si O O O O O O Si O Si Si O O O O O O Si O Si O O Si Si Si O Si O O O Si Si O O O O O O O O Si O O O Si O Si O O O O O O Si O Si O Si O Si O Si O Si O O O O O O O Hf O O O O O O Hf Hf Hf O Hf O Hf O O Hf O O O O O O O O O O Hf O O Hf O O O O Hf O Hf Hf O O O O Hf O Hf O O Hf O O O Hf Hf O O Hf Hf Hf Hf O Hf Hf O O Hf O O O O Lu Lu O Lu O O Lu Ca O Lu O Ca O O Lu", "tags": "1010001111111110011110001100010101011111001110111010111000000010011100001121121121221222111112221212112112221122111122222121122111112122222122211111111111111111111", "positions_angstrom": [[5.997, 7.262, 11.649], [4.009, 0.845, 5.858], [4.418, 10.346, 13.267], [4.506, 9.771, 5.973], [3.148, 3.468, 6.325], [2.521, 4.906, 6.922], [3.544, 4.904, 9.864], [8.667, 3.023, 9.281], [2.836, 1.942, 12.719], [10.39, 6.106, 10.78], [9.923, 1.42, 13.06], [7.405, 3.28, 14.993], [2.676, 6.004, 10.665], [6.33, 0.903, 15.726], [3.875, 1.306, 13.786], [4.399, 2.02, 8.218], [7.486, 9.611, 6.164], [4.621, 1.082, 9.587], [3.295, 1.027, 15.296], [3.043, 3.49, 10.435], [6.994, 6.01, 13.97], [7.993, 0.663, 6.023], [10.472, 0.589, 6.407], [8.596, 8.468, 5.75], [7.048, 7.266, 12.984], [7.726, 6.185, 10.096], [9.773, 7.464, 6.306], [3.448, 8.718, 5.262], [9.188, 4.302, 8.435], [2.587, 2.075, 11.116], [3.411, 1.947, 6.92], [8.984, 6.918, 10.827], [0.634, 7.739, 5.416], [10.306, 2.611, 11.953], [2.069, 1.305, 7.578], [0.998, 2.029, 11.049], [1.544, 7.495, 12.384], [7.052, 2.264, 16.205], [1.348, 6.868, 10.945], [7.107, 3.102, 9.643], [2.666, 6.396, 6.214], [0.243, 10.16, 8.803], [9.253, 8.396, 10.191], [5.167, 2.033, 10.763], [10.443, 3.856, 12.962], [9.349, 5.873, 6.233], [5.554, 10.197, 9.632], [9.976, 0.36, 14.315], [1.358, 8.034, 9.812], [8.902, 1.745, 8.301], [3.134, 0.81, 10.225], [9.834, 4.478, 6.946], [5.109, 5.238, 10.134], [6.602, 2.694, 11.153], [9.304, 2.992, 10.753], [1.863, 9.152, 7.102], [10.144, 7.732, 7.882], [6.03, 9.548, 5.391], [9.42, 3.087, 6.141], [0.948, 4.583, 7.095], [9.185, 1.55, 6.701], [3.348, 5.159, 8.279], [6.126, 6.477, 10.191], [7.209, 9.273, 7.727], [2.166, 7.961, 5.987], [7.366, 1.506, 11.915], [10.5, 8.623, 9.172], [6.453, 3.994, 12.092], [1.078, 0.036, 7.463], [4.611, 9.432, 7.57], [5.838, 8.989, 8.525], [5.655, 7.423, 8.913], [4.344, 5.919, 13.578], [0.77, 8.142, 19.617], [1.965, 4.539, 23.29], [6.076, 1.059, 19.639], [8.385, 2.096, 17.133], [4.404, 1.03, 23.34], [5.734, 4.408, 13.902], [6.762, 8.682, 13.682], [2.0, 2.792, 21.333], [10.044, 4.832, 15.976], [1.964, 1.038, 23.286], [7.217, 8.033, 23.291], [8.661, 1.143, 19.44], [5.842, 4.533, 21.817], [0.593, 4.535, 21.814], [8.51, 6.282, 22.914], [6.042, 4.362, 19.668], [7.354, 2.671, 19.203], [10.414, 1.292, 15.619], [10.182, 8.067, 17.662], [3.333, 4.595, 19.419], [4.407, 4.532, 23.341], [5.841, 1.031, 21.818], [9.654, 1.034, 23.342], [3.285, 1.014, 19.23], [2.002, 9.783, 21.332], [6.178, 9.772, 17.672], [9.657, 4.534, 23.34], [5.132, 2.331, 13.822], [8.82, 9.624, 17.916], [9.973, 2.786, 21.524], [5.366, 7.89, 15.862], [6.481, 8.031, 19.667], [8.508, 9.781, 22.916], [9.978, 9.787, 21.527], [4.725, 2.781, 21.527], [7.34, 9.973, 19.261], [0.84, 4.68, 19.663], [7.252, 6.284, 21.331], [9.976, 6.284, 21.521], [0.97, 6.44, 17.615], [4.028, 6.554, 15.457], [3.369, 8.047, 19.538], [10.188, 4.821, 17.915], [8.507, 2.783, 22.917], [4.726, 9.78, 21.524], [7.253, 9.778, 21.333], [7.216, 4.536, 23.287], [1.966, 8.032, 23.284], [4.707, 4.51, 17.865], [2.003, 6.28, 21.328], [10.07, 1.02, 17.897], [9.017, 6.677, 18.46], [4.727, 6.281, 21.524], [0.591, 1.037, 21.817], [8.512, 4.294, 18.948], [4.835, 4.654, 15.797], [3.449, 2.908, 17.565], [2.233, 9.779, 19.186], [2.194, 2.796, 19.152], [9.658, 8.032, 23.337], [0.796, 0.934, 19.603], [0.594, 8.033, 21.812], [5.845, 8.031, 21.817], [3.258, 6.281, 22.913], [3.256, 2.783, 22.916], [4.406, 8.031, 23.341], [7.343, 6.046, 19.268], [3.258, 9.78, 22.915], [7.25, 2.782, 21.334], [7.214, 1.032, 23.287], [2.255, 6.353, 19.217], [0.532, 2.853, 17.88], [6.118, 6.127, 17.798], [2.525, 7.797, 14.95], [0.875, 9.857, 17.461], [4.929, 8.043, 18.038], [4.516, 0.997, 17.334], [8.441, 10.428, 14.554], [9.624, 3.262, 14.795], [9.314, 7.943, 15.892], [3.427, 9.612, 17.424], [2.146, 9.769, 15.638], [3.717, 8.072, 12.695], [6.098, 2.846, 17.448], [7.391, 8.989, 15.858], [3.561, 6.276, 17.494], [0.164, 7.32, 14.122], [0.525, 9.659, 14.193], [8.598, 7.212, 12.388], [6.571, 0.445, 13.452]]}, "run_times": ["melt and quench of 2 cells with the learned potential PET-MAD, 64 runs (163 atoms): 2,431 to 6,362 s each on 4 vCPUs (AMD EPYC, Intel Xeon).", "r²SCAN relaxation, 128 runs (163 atoms): 152 to 1,458 s each on 16 vCPUs (AMD EPYC, Intel Xeon).", "HSE06 single point, 4 runs (163 atoms): 861 to 1,273 s each on 16 vCPUs (AMD EPYC, Intel Xeon)."]}